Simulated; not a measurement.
{"formula": "Cd4Te3Se", "space_group": "P-43m", "property": "core-level shift in X-ray photoemission", "of": {"line": "Cd 3d", "reference": "cadmium, in space group 194"}, "method": {"name": "r²SCAN without spin–orbit coupling, with a core electron taken out of one atom in a supercell of 32 atoms, and the valence electrons relaxed (ΔSCF). Our own script subtracts the reference crystal's result", "program": "VASP 6.6.1, with our DFT code and pydefect 0.10.1 for a charged supercell's images", "known_error": "In our tests on 31 lines of mostly covalent crystals with a gap and no oxygen or halogen, it missed the measured shifts by 0.3 eV on average, usually too high, and by about 0.9 in diamond, AlN and ZnS, while in ionic oxides most shifts were about 1 eV too high."}, "notes": ["The hole leaves the supercell charged. The screening part includes a correction of +0.28 eV for its periodic images, with the electrons' permittivity of 7.3 that our DFT code gives in r²SCAN.", "Counted from the valence band's top, as the known error's measurements of such crystals are too, a shift tells as much of that top as of the atom's charge. Counted from the Fermi level, as most spectra are, the line would lie higher by up to that top's real distance from the conduction band. The top is r²SCAN's, whose error differs between kinds of state, so a small shift between two crystals with unlike tops may be the functional's.", "If the valence band's top is mainly of the p states of Te, spin–orbit coupling would raise it, and the shift with it, by tenths of an eV.", "A positive shift is a higher binding energy than the reference's. The initial-state part is from the level's depth in the ground state, and the screening part is positive where the hole is screened less well than in the reference. Satellites, vibrations and surfaces are left out.", "The level's depth is from the crystal's own cell, and the screening part from two runs of the supercell with the same settings, with the hole and without. There the hole's atom is a species of its own, and the others may have softer PAW files.", "The reference was calculated at its measured structure.", "The remaining notes are on the crystal's structure and ground state.", "Without spin–orbit coupling, a narrow gap in r²SCAN+rVV10 of a compound of Sb, Te, Hg or Tl can be too wide as well as too narrow.", "With spin–orbit coupling a gap in r²SCAN+rVV10 is usually too narrow, so it needn't be nearer the real one than the gap without."], "values": {"binding_energy_from_the_valence_band_top_eV": 404.56, "binding_energy_shift_eV": -0.64, "initial_state_part_eV": -1.48, "screening_part_eV": 0.85, "counted_from": "the valence band's top", "reference_counted_from": "the Fermi level"}, "structure": {"cell": {"a": 6.414}, "sites": [["Cd", "4e", 0.2409, 0.2409, 0.2409], ["Te", "3c", 0, 0.5, 0.5], ["Se", "1a", 0, 0, 0]], "relaxed_in": "r²SCAN+rVV10", "starting_structure": "an ordered model of a disordered alloy, made by putting other elements into a structure from the Materials Project or the Crystallography Open Database and relaxing it with the learned potential PET-OMat"}, "ground_state": {"method": "r²SCAN+rVV10", "program": "our DFT code", "energy_above_hull_meV_per_atom": 11, "magnetic_order": "none"}, "run_times": {"this_property": ["Our DFT code, r²SCAN DFPT permittivity and Born charges with their ground state (8 atoms, 128 k-points, 432-point k-mesh for the density and further k-points of its own for the field's response): 1.9 min on 16 vCPUs (AMD EPYC).", "pydefect, image-charge correction: 2 s on 4 vCPUs (AMD EPYC).", "Its runs, timed or not, include those on its reference."]}}